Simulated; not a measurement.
{"formula": "MgPd2Zn2", "space_group": "P4/mbm", "property": "plasma frequency and Fermi velocity", "method": {"name": "r²SCAN", "program": "The DFT code and BoltzTraP2 26.3.1", "known_error": "In our tests on 28 metals, its plasma frequencies missed the measured ones by 13% in the median and were mostly too high, most of all in the magnets Fe and FeSn, at 1.7 and 2.6 times the measured."}, "notes": ["BoltzTraP2 interpolated the bands from 150 irreducible k-points. The sums over the Fermi surface are at 300 K, without spin–orbit coupling. The plasma frequency is Drude's, unscreened. All electrons are taken to have one mean free path λ, which isn't calculated. Correlations that make electrons heavier are left out."], "values": {"plasma_frequency_eV": 6.2, "rms_fermi_velocity_1e5_m_per_s": 8.14, "resistivity_times_mean_free_path_1e-16_ohm_m2": 11.8, "lowest_plasma_frequency_eV": 5.48, "highest_plasma_frequency_eV": 6.53, "resistivity_times_mean_free_path_along_best_axis_1e-16_ohm_m2": 11.8, "resistivity_times_mean_free_path_along_worst_axis_1e-16_ohm_m2": 11.8}, "structure": {"cell": {"a": 7.233, "c": 2.913}, "sites": [["Mg", "2a", 0, 0, 0], ["Pd", "4h", 0.1726, 0.6726, 0.5], ["Zn", "4g", 0.3752, 0.8752, 0]], "relaxed_in": "r²SCAN", "starting_structure": "a calculated one from the Alexandria database"}, "ground_state": {"method": "r²SCAN", "program": "dft", "energy_above_hull_meV_per_atom": 48, "magnetic_order": "none"}, "notes_on_the_results": {"notes": ["The plasma frequency is 6.53 eV in the ab plane and 5.48 along c, with a root mean square of 6.20. On their own k-mesh, these sums have 0.34 states per eV and atom at the Fermi level."]}, "run_times": {"this_property": ["r²SCAN single point with band energies (10 atoms, 288 k-points, bands at 66 k-points): 19 s on 4 vCPUs (AMD EPYC).", "r²SCAN single point with band energies, 2 runs (10 atoms, 288 k-points): 9 s (bands at 150 k-points) and 11 s (bands at 320 k-points) on 16 vCPUs (AMD EPYC).", "BoltzTraP2, band interpolation and Boltzmann transport, 2 runs (10 atoms, 6 bands): 13 s (66 irreducible k-points) and 14 s (150 irreducible k-points) on 4 vCPUs (AMD EPYC).", "Together these used 8.4 vCPU-minutes."]}}